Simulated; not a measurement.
{"formula": "NdPtSn", "space_group": "P-62m", "property": "plasma frequency and Fermi velocity", "method": {"name": "r²SCAN", "program": "Our DFT code and BoltzTraP2 26.3.1", "known_error": "In our tests on 28 metals, its plasma frequencies missed the measured ones by 13% in the median and were mostly too high, most of all in the magnets Fe and FeSn, at 1.7 and 2.6 times the measured."}, "notes": ["BoltzTraP2 interpolated the bands from 108 irreducible k-points. The sums over the Fermi surface are at 300 K, without spin–orbit coupling. The plasma frequency is Drude's, unscreened. All electrons are taken to have one mean free path λ, which isn't calculated. Correlations that make electrons heavier are left out.", "The remaining notes are on the crystal's structure and ground state.", "Nd is calculated as trivalent, with its 4f electrons held in the core, so their moment and levels are left out. Its PAW file is pslibrary's, regenerated with an added f projector that was set by agreement with VASP.", "The ground state's values with spin–orbit coupling are our DFT code's without it, plus the changes that VASP finds in r²SCAN, since our DFT code can't add it with our PAW files that hold 4f electrons in the core."], "values": {"plasma_frequency_eV": 2.53, "rms_fermi_velocity_1e5_m_per_s": 4.45, "resistivity_times_mean_free_path_1e-16_ohm_m2": 35.1, "lowest_plasma_frequency_eV": 2.03, "highest_plasma_frequency_eV": 3.32, "resistivity_times_mean_free_path_along_best_axis_1e-16_ohm_m2": 20.4, "resistivity_times_mean_free_path_along_worst_axis_1e-16_ohm_m2": 54.7}, "structure": {"cell": {"a": 7.605, "c": 4.13}, "sites": [["Nd", "3f", 0.4098, 0, 0], ["Pt", "1a", 0, 0, 0], ["Pt", "2d", "1/3", "2/3", 0.5], ["Sn", "3g", 0.7472, 0, 0.5]], "relaxed_in": "r²SCAN", "starting_structure": "a calculated one from the Materials Project"}, "ground_state": {"method": "r²SCAN", "program": "our DFT code", "energy_above_hull_meV_per_atom": 0, "magnetic_order_without_4f_moments": "none"}, "notes_on_the_results": {"notes": ["The plasma frequency is 2.03 eV in the ab plane and 3.32 along c, with a root mean square of 2.53. On their own k-mesh, these sums have 0.29 states per eV and atom at the Fermi level.", "The resistivity times λ is 54.7 × 10⁻¹⁶ Ω m² in the ab plane and 20.4 along c, with a harmonic mean of 35.1."]}, "run_times": {"this_property": ["Our DFT code, r²SCAN single point with band energies (9 atoms, 250 k-points, bands at 42 k-points): 23 s on 4 vCPUs (AMD EPYC).", "Our DFT code, r²SCAN single point with band energies, 2 runs (9 atoms, 250 k-points): 11 s (bands at 108 k-points) and 22 s (bands at 320 k-points) on 16 vCPUs (AMD EPYC).", "BoltzTraP2, band interpolation and Boltzmann transport, 2 runs (9 atoms, 7 bands): 6 s (42 irreducible k-points) and 6 s (108 irreducible k-points) on 4 vCPUs (AMD EPYC).", "Together these used 11 vCPU-minutes."]}}